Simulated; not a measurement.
{"material": "amorphous SiO₂/largely crystalline HfO₂ with an oxide layer of 75% Zr and 25% Na", "family": "dipole layers between amorphous silica and largely crystalline hafnia", "design": {"dopant": "Zr", "codopant": "Na", "share": 25}, "added_cations_1e14_per_cm2": {"Na": 1.81, "Zr": 5.44}, "method": "Learned potentials made this structure. NEP89 quenched the two films, and PET-MAD relaxed them, and then, with every mass set to 25 u, melted the middle of the stack at 5000 K, held it at 3200 K for 4.5 ps, cooled it to 1400 K in 9 ps and then to 100 K, and relaxed it. r²SCAN at 500 eV (PAW, Γ point, dipole correction) then relaxed it for up to 12 steps, towards 0.12 eV/Å. Atoms tagged 0 stayed where the potentials put them, and those tagged 2 moved as one body. The undoped stacks' and crystalline oxides' values were calculated beforehand in the DFT code, with the same PAW files. A threshold shift is the vacuum step of a blank, which is the same stack with a layer of HfO₂, less this stack's.", "check_against_measurements": "This method missed its check: for six elements, differences between mean shifts were 0.32 V off, where 0.25 was allowed and predicting no change gives 0.44. That supports a large change's direction, and not its size. The other quantities are unchecked. No measured shift was compared for Na. No measured shift was compared for Zr.", "limits": "There is no silicon channel, gate metal or fixed charge, and the layer was put at the interface by hand. The potentials have no explicit long-range electrostatics. PET-MAD's energies favour large dipoles more than r²SCAN's do, so it probably exaggerates differences between layers. The slab's free faces can set its gap. The melt's height is fixed by an assumed volume for each oxide, which the added thickness mostly repeats.", "note": "This is one small glass. Its step scatters from glass to glass by 0.6 to 1.2 V, depending on the layer, so only the mean of many is a prediction. A state's shares are as the DFT code divides it among the atoms, and another division would give other shares.", "zero_of_the_shifts": "The blank only adds HfO₂ to HfO₂, which should shift nothing, yet its vacuum step lies 0.26 ± 0.05 V from that of the stack with no layer, for an unknown cause. So the zero of these shifts is unsure by about that much, and those from the blank were mostly more negative than the measured ones.", "threshold_shift_of_all_cells_V": {"mean": -0.462, "standard_error": 0.076, "cells": 128, "mean_from_the_stack_with_no_layer": -0.198}, "r2SCAN": {"vacuum_step_hafnia_less_silica_eV": -0.309, "slab_gap_eV": 3.646, "highest_filled_state_shares": {"Si": 0.0, "O": 0.95, "Hf": 0.05, "Na": 0.0, "Zr": 0.0}, "lowest_empty_state_shares": {"Si": 0.01, "O": 0.41, "Hf": 0.39, "Na": 0.01, "Zr": 0.18}, "threshold_shift_V": -1.292, "largest_force_left_eV_per_angstrom": 0.095, "dopants": {"Na": {"effective_coordination_number": 4.21, "oxygen_bond_angstrom": 2.365, "share_of_its_oxygens_on_Si": 0.6, "share_of_its_oxygens_on_Hf": 0.3}, "Zr": {"effective_coordination_number": 4.94, "oxygen_bond_angstrom": 2.063, "share_of_its_oxygens_on_Si": 0.42, "share_of_its_oxygens_on_Hf": 0.46}}, "Si_O_Si_bridges": 42, "oxygens_on_one_Si": 12, "O_O_bonds": 0}, "structure_from_the_learned_potentials": {"cell_angstrom": [10.5, 10.5, 29.0], "elements": "Si Si Si Si O Si O O O O O O O O Si O Si O O O O Si Si O Si O Si Si O Si O Si O O Si O O Si Si O Si O O O Si O Si O O O O O O O O Si O O O Si O O O O O O Si O O O Si O O O O Hf Hf Hf O O Hf O Hf O Hf O O Hf O O Hf Hf O O Hf Hf O O Hf Hf O O O O Hf O O Hf O Hf O O Hf O O O O O O O Hf O O O O Hf Hf O O O O O Hf Hf O O O O O O O O Hf Hf O O O O O O O O Na O O Na O Zr O Zr O Zr Zr Zr Zr", "tags": "101101010100101010011001100100000010100100011100110111110010110101011110122222222111122111122121111111221112212121212212111211212211122212122222111111111111111111111", "positions_angstrom": [[5.569, 1.066, 11.09], [0.029, 0.477, 6.265], [7.8, 3.002, 15.08], [2.09, 2.278, 9.948], [0.359, 4.674, 5.626], [9.747, 2.764, 10.91], [9.82, 3.483, 7.648], [9.582, 1.242, 11.44], [0.684, 6.24, 7.835], [7.076, 0.64, 11.727], [0.181, 1.954, 5.613], [3.672, 9.9, 7.917], [0.382, 5.458, 10.453], [10.15, 7.222, 5.637], [4.673, 3.7, 9.589], [7.643, 7.976, 5.714], [10.255, 6.261, 9.141], [6.54, 6.491, 7.513], [8.519, 3.264, 5.345], [5.557, 2.562, 10.398], [1.362, 9.638, 12.353], [5.299, 6.483, 8.524], [2.772, 0.63, 7.316], [4.44, 3.074, 14.448], [8.518, 0.03, 11.258], [7.267, 3.893, 7.567], [9.726, 9.904, 8.786], [3.598, 4.319, 15.019], [4.418, 3.445, 8.016], [9.18, 8.419, 6.141], [9.658, 9.838, 5.465], [4.358, 3.107, 6.446], [4.987, 6.878, 5.434], [2.139, 1.494, 8.544], [8.887, 4.64, 13.143], [1.559, 10.446, 6.473], [5.223, 0.002, 9.921], [0.732, 6.16, 6.205], [6.57, 6.749, 5.924], [5.117, 7.955, 9.209], [3.713, 6.039, 6.097], [9.44, 8.628, 7.76], [3.912, 6.239, 7.701], [3.164, 3.469, 10.196], [4.263, 9.336, 9.333], [2.064, 4.414, 14.441], [8.556, 4.02, 8.522], [9.779, 0.637, 7.709], [4.802, 0.774, 12.467], [8.724, 5.89, 12.106], [2.232, 6.563, 5.704], [0.616, 2.867, 10.106], [5.316, 5.224, 9.626], [7.615, 3.779, 13.645], [8.524, 3.208, 9.931], [10.089, 6.517, 11.448], [7.074, 5.351, 5.274], [8.817, 5.601, 8.845], [9.85, 3.597, 12.296], [9.993, 3.36, 6.036], [9.774, 5.051, 14.427], [2.266, 1.078, 11.025], [3.708, 4.437, 5.749], [0.571, 9.902, 9.707], [3.584, 1.677, 6.357], [3.252, 0.934, 17.666], [7.146, 3.866, 5.942], [8.765, 0.688, 17.794], [3.002, 9.11, 10.34], [8.421, 10.123, 9.706], [1.752, 10.03, 10.843], [5.812, 2.971, 5.712], [1.913, 3.341, 18.747], [0.64, 6.665, 23.673], [7.644, 6.665, 23.666], [4.143, 0.046, 22.196], [5.892, 2.711, 23.296], [7.643, 0.048, 22.197], [5.892, 4.181, 21.903], [9.395, 6.71, 21.71], [9.392, 2.71, 23.303], [4.079, 0.206, 20.038], [4.014, 9.528, 18.067], [9.69, 3.32, 18.652], [0.834, 8.401, 16.64], [5.894, 6.709, 21.71], [9.393, 4.182, 21.912], [4.029, 4.245, 18.484], [0.618, 6.332, 16.61], [4.111, 5.572, 20.115], [7.672, 9.36, 18.306], [7.643, 5.296, 22.193], [7.639, 3.858, 23.723], [9.281, 2.24, 15.041], [0.643, 5.298, 22.199], [9.154, 0.456, 15.862], [5.675, 2.732, 17.855], [7.404, 8.067, 19.659], [0.526, 4.872, 18.305], [2.484, 1.592, 19.531], [4.196, 2.774, 19.875], [5.898, 10.428, 18.051], [2.389, 1.462, 21.713], [2.392, 9.434, 21.912], [9.263, 1.59, 19.593], [0.634, 0.743, 19.89], [7.131, 6.294, 14.974], [0.641, 0.048, 22.199], [5.894, 1.458, 21.713], [6.011, 6.71, 19.651], [2.389, 6.712, 21.715], [8.079, 9.982, 14.602], [4.143, 5.297, 22.194], [9.436, 8.708, 17.267], [4.144, 6.663, 23.669], [1.748, 8.012, 14.827], [9.392, 9.433, 21.907], [4.143, 3.856, 23.721], [1.968, 8.582, 18.302], [5.893, 9.43, 21.906], [5.822, 1.469, 19.555], [9.019, 5.632, 17.863], [7.433, 5.331, 20.084], [0.642, 1.416, 23.674], [4.608, 0.261, 15.19], [7.595, 4.197, 18.383], [2.392, 2.71, 23.299], [7.666, 0.203, 20.038], [7.641, 9.107, 23.724], [0.639, 9.108, 23.724], [0.392, 10.157, 15.332], [0.784, 5.799, 19.974], [2.572, 6.967, 19.609], [2.391, 7.961, 23.3], [4.143, 9.105, 23.723], [0.643, 3.858, 23.726], [5.783, 5.372, 18.083], [7.643, 1.415, 23.672], [4.346, 8.022, 19.412], [4.142, 1.414, 23.668], [2.393, 4.183, 21.91], [9.392, 1.461, 21.716], [5.893, 7.959, 23.296], [9.392, 7.959, 23.296], [8.994, 9.316, 12.178], [7.702, 3.928, 16.356], [9.764, 7.633, 14.899], [4.153, 5.82, 14.953], [7.472, 2.673, 19.716], [2.581, 5.721, 18.094], [6.741, 1.746, 15.221], [6.922, 7.96, 16.931], [0.761, 2.64, 13.88], [5.516, 8.621, 13.884], [9.864, 7.531, 10.156], [3.224, 9.472, 13.807], [0.502, 7.048, 12.664], [4.745, 1.96, 16.16], [3.515, 3.712, 16.564], [5.46, 7.312, 15.385], [4.174, 8.368, 16.542], [0.996, 6.134, 14.573], [8.5, 6.764, 16.248], [6.105, 0.003, 13.911], [10.373, 8.98, 13.571]]}, "structure_after_r2SCAN": {"cell_angstrom": [10.5, 10.5, 29.0], "elements": "Si Si Si Si O Si O O O O O O O O Si O Si O O O O Si Si O Si O Si Si O Si O Si O O Si O O Si Si O Si O O O Si O Si O O O O O O O O Si O O O Si O O O O O O Si O O O Si O O O O Hf Hf Hf O O Hf O Hf O Hf O O Hf O O Hf Hf O O Hf Hf O O Hf Hf O O O O Hf O O Hf O Hf O O Hf O O O O O O O Hf O O O O Hf Hf O O O O O Hf Hf O O O O O O O O Hf Hf O O O O O O O O Na O O Na O Zr O Zr O Zr Zr Zr Zr", "tags": "101101010100101010011001100100000010100100011100110111110010110101011110122222222111122111122121111111221112212121212212111211212211122212122222111111111111111111111", "positions_angstrom": [[5.523, 1.148, 11.07], [0.029, 0.477, 6.265], [7.692, 3.374, 15.234], [2.071, 2.301, 9.945], [0.359, 4.674, 5.626], [9.705, 2.774, 10.94], [9.82, 3.483, 7.648], [9.531, 1.248, 11.46], [0.684, 6.24, 7.835], [7.014, 0.723, 11.675], [0.181, 1.954, 5.613], [3.672, 9.9, 7.917], [0.38, 5.584, 10.514], [10.15, 7.222, 5.637], [4.646, 3.736, 9.577], [7.643, 7.976, 5.714], [10.248, 6.288, 9.152], [6.54, 6.491, 7.513], [8.519, 3.264, 5.345], [5.555, 2.609, 10.335], [1.27, 9.778, 12.364], [5.299, 6.483, 8.524], [2.772, 0.63, 7.316], [4.452, 3.628, 14.575], [8.433, 0.066, 11.224], [7.267, 3.893, 7.567], [9.726, 9.904, 8.786], [3.482, 4.81, 15.084], [4.418, 3.445, 8.016], [9.18, 8.419, 6.141], [9.658, 9.838, 5.465], [4.358, 3.107, 6.446], [4.987, 6.878, 5.434], [2.139, 1.494, 8.544], [8.829, 4.778, 13.114], [1.559, 10.446, 6.473], [5.14, 0.018, 9.98], [0.732, 6.16, 6.205], [6.57, 6.749, 5.924], [5.091, 7.964, 9.204], [3.713, 6.039, 6.097], [9.44, 8.628, 7.76], [3.912, 6.239, 7.701], [3.136, 3.508, 10.166], [4.223, 9.336, 9.355], [1.993, 4.843, 14.411], [8.556, 4.02, 8.522], [9.779, 0.637, 7.709], [4.763, 1.07, 12.476], [8.673, 5.993, 12.043], [2.232, 6.563, 5.704], [0.599, 2.892, 10.166], [5.311, 5.244, 9.626], [7.529, 4.055, 13.743], [8.509, 3.201, 9.92], [10.038, 6.684, 11.45], [7.074, 5.351, 5.274], [8.817, 5.601, 8.845], [9.704, 3.627, 12.314], [9.993, 3.36, 6.036], [9.776, 5.231, 14.332], [2.298, 1.099, 10.997], [3.708, 4.437, 5.749], [0.562, 9.934, 9.705], [3.584, 1.677, 6.357], [2.957, 1.499, 17.73], [7.146, 3.866, 5.942], [8.528, 1.214, 17.87], [2.952, 9.11, 10.352], [8.396, 10.175, 9.663], [1.727, 10.07, 10.855], [5.812, 2.971, 5.712], [1.599, 3.913, 18.777], [0.297, 7.265, 23.748], [7.3, 7.264, 23.741], [3.8, 0.646, 22.271], [5.549, 3.31, 23.371], [7.299, 0.648, 22.272], [5.549, 4.781, 21.978], [9.051, 7.309, 21.786], [9.048, 3.31, 23.378], [3.749, 0.794, 20.109], [3.7, 10.104, 18.145], [9.365, 3.914, 18.766], [0.677, 8.839, 16.649], [5.55, 7.308, 21.786], [9.05, 4.781, 21.987], [3.702, 4.824, 18.53], [0.3, 6.8, 16.649], [3.78, 6.145, 20.175], [7.367, 9.987, 18.387], [7.3, 5.896, 22.268], [7.295, 4.458, 23.798], [9.175, 2.634, 15.27], [0.3, 5.898, 22.274], [9.027, 0.781, 15.944], [5.416, 3.328, 17.969], [7.078, 8.646, 19.685], [0.202, 5.432, 18.379], [2.164, 2.173, 19.597], [3.862, 3.363, 19.931], [5.586, 11.021, 18.123], [2.046, 2.061, 21.789], [2.048, 10.034, 21.987], [8.946, 2.167, 19.662], [0.316, 1.337, 19.973], [6.894, 6.764, 15.214], [0.297, 0.648, 22.274], [5.551, 2.058, 21.788], [5.685, 7.288, 19.732], [2.045, 7.312, 21.79], [8.061, 10.46, 14.482], [3.799, 5.896, 22.27], [9.228, 9.311, 17.196], [3.801, 7.263, 23.744], [1.542, 8.38, 14.857], [9.048, 10.032, 21.982], [3.8, 4.456, 23.797], [1.674, 9.137, 18.363], [5.55, 10.03, 21.982], [5.506, 2.066, 19.653], [8.682, 6.225, 17.945], [7.076, 5.901, 20.147], [0.299, 2.015, 23.749], [4.436, 0.806, 15.229], [7.266, 4.757, 18.453], [2.049, 3.31, 23.374], [7.329, 0.792, 20.108], [7.298, 9.706, 23.799], [0.296, 9.708, 23.799], [0.27, 10.55, 15.335], [0.468, 6.379, 20.03], [2.258, 7.532, 19.687], [2.048, 8.56, 23.375], [3.8, 9.705, 23.798], [0.299, 4.458, 23.801], [5.449, 6.002, 18.103], [7.299, 2.015, 23.748], [4.032, 8.599, 19.474], [3.798, 2.014, 23.743], [2.049, 4.782, 21.985], [9.048, 2.061, 21.792], [5.55, 8.558, 23.371], [9.048, 8.559, 23.372], [8.856, 9.32, 12.12], [7.499, 4.339, 16.459], [9.546, 7.967, 14.847], [3.951, 6.338, 15.085], [7.164, 3.253, 19.809], [2.272, 6.309, 18.144], [6.637, 2.105, 15.385], [6.689, 8.667, 16.943], [0.608, 3.105, 14.156], [5.387, 9.09, 14.057], [9.814, 7.606, 10.09], [3.068, 9.873, 13.991], [0.373, 7.291, 12.682], [4.596, 2.461, 16.254], [3.285, 4.193, 16.609], [5.229, 7.824, 15.578], [3.851, 8.966, 16.587], [0.826, 6.493, 14.606], [8.284, 7.392, 16.362], [5.986, 0.451, 14.004], [10.199, 9.32, 13.581]]}, "run_times": ["melt and quench of 2 cells with the learned potential PET-MAD, 64 runs (165 atoms): 2,110 to 6,546 s each on 4 vCPUs (AMD EPYC, Intel Xeon).", "r²SCAN relaxation, 128 runs (165 atoms): 109 to 1,124 s each on 16 vCPUs (AMD EPYC, Intel Xeon).", "HSE06 single point, 4 runs (165 atoms): 453 to 757 s each on 16 vCPUs (AMD EPYC)."]}